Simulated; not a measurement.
{"formula": "Rh2Sb", "space_group": "Pnma", "property": "Bader charges", "method": {"name": "r²SCAN, with Bader's analysis of the density", "program": "our DFT code", "known_error": "In our tests on over 100 crystals, our DFT code's and VASP's mean charges of an element differed by 0.01 e in the median, and by about 0.3 e at most, in perchlorates, where our DFT code's match a calculation with all the electrons."}, "notes": ["Sites are numbered by element in the order of the structure's list, and are given only where an element's atoms differ by 0.05 e or more.", "A Bader charge is not an oxidation state: in a salt it's usually smaller, and in an alloy it also counts how the atoms share the space.", "Our own script averages the atoms' charges, and gives any maximum of the density on a bond between two like atoms of a non-metal or metalloid to those atoms.", "Electrons between the atoms, as in an electride, count as an atom's unless the density has a maximum there.", "The values leave out spin–orbit coupling."], "values": {"mean_charges_e": {"Rh": -0.34, "Sb": 0.68}, "charges_of_unlike_sites_e": {"Rh1": -0.29, "Rh2": -0.39}, "mean_basin_volumes_Å3": {"Rh": 16.2, "Sb": 15.9}}, "structure": {"cell": {"a": 5.803, "b": 4.171, "c": 7.971}, "sites": [["Rh", "4c", 0.04, 0.25, 0.1987], ["Rh", "4c", 0.1583, 0.25, 0.5691], ["Sb", "4c", 0.2171, 0.25, 0.8917]], "relaxed_in": "r²SCAN", "starting_structure": "a measured one from the Crystallography Open Database"}, "ground_state": {"method": "r²SCAN", "program": "our DFT code", "energy_above_hull_meV_per_atom": 4, "magnetic_order": "none"}, "run_times": {"this_property": ["Our DFT code, r²SCAN single point with Bader charges (12 atoms, 480 k-points): 12 s on 16 vCPUs (AMD EPYC)."]}}